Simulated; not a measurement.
{"formula": "DyIr2B2", "space_group": "Fddd", "property": "plasma frequency and Fermi velocity", "method": {"name": "r²SCAN", "program": "Our DFT code and BoltzTraP2 26.3.1", "known_error": "In our tests on 28 metals, its plasma frequencies missed the measured ones by 13% in the median and were mostly too high, most of all in the magnets Fe and FeSn, at 1.7 and 2.6 times the measured."}, "notes": ["BoltzTraP2 interpolated the bands from 636 irreducible k-points. The sums over the Fermi surface are at 300 K, without spin–orbit coupling. The plasma frequency is Drude's, unscreened. All electrons are taken to have one mean free path λ, which isn't calculated. Correlations that make electrons heavier are left out.", "The remaining notes are on the crystal's structure and ground state.", "Dy is calculated as trivalent, with its 4f electrons held in the core, so their moment and levels are left out. Its PAW file is pslibrary's, regenerated with an added f projector that was set by agreement with VASP.", "The ground state's values with spin–orbit coupling are our DFT code's without it, plus the changes that VASP finds in r²SCAN, since our DFT code can't add it with our PAW files that hold 4f electrons in the core."], "values": {"plasma_frequency_eV": 4.23, "rms_fermi_velocity_1e5_m_per_s": 5.03, "resistivity_times_mean_free_path_1e-16_ohm_m2": 15.1, "lowest_plasma_frequency_eV": 3.5, "highest_plasma_frequency_eV": 5.19, "resistivity_times_mean_free_path_along_best_axis_1e-16_ohm_m2": 9.93, "resistivity_times_mean_free_path_along_worst_axis_1e-16_ohm_m2": 21.2}, "structure": {"origin_choice": 2, "cell": {"a": 5.759, "b": 9.271, "c": 10.866}, "sites": [["Dy", "8a", 0.125, 0.125, 0.125], ["Ir", "16g", 0.125, 0.125, 0.4978], ["B", "16f", 0.125, 0.4445, 0.125]], "relaxed_in": "r²SCAN", "starting_structure": "a calculated one from the Materials Project"}, "ground_state": {"method": "r²SCAN", "program": "our DFT code", "energy_above_hull_meV_per_atom": 0, "magnetic_order_without_4f_moments": "none"}, "notes_on_the_results": {"notes": ["The plasma frequency is 5.19 eV along a, 3.80 along c and 3.50 along b, with a root mean square of 4.23. On their own k-mesh, these sums have 0.39 states per eV and atom at the Fermi level.", "The resistivity times λ is 9.93 × 10⁻¹⁶ Ω m² along a, 19.9 along c and 21.2 along b, with a harmonic mean of 15.1."]}, "run_times": {"this_property": ["Our DFT code, r²SCAN single point with band energies, 5 runs (10 atoms, 7×7×7 k-mesh): from 9 s (bands at 99 k-points) to 18 s (bands at 320 k-points) on 16 vCPUs (AMD EPYC), summing to 63 s.", "BoltzTraP2, band interpolation and Boltzmann transport, 3 runs (10 atoms, 4 bands): from 5 s (99 irreducible k-points) to 8 s (636 irreducible k-points) on 4 vCPUs (AMD EPYC), summing to 18 s.", "Together these used 18 vCPU-minutes."]}}